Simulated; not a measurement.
{"property": "core-level binding energies and their shifts (XPS)", "surface": "amorphous HfO₂ with 6.7 F per nm²", "species": "HNMe2 (dimethylamine), adsorbed whole. Its N is bonded to 1 Hf of the surface. It donates 1 hydrogen bond. Within the slab 1 Hf–F bond opened.", "structure_from": "r²SCAN+rVV10 in our DFT code relaxed it, after a search with a learned potential. It's the lowest structure found in which the adsorbate stays whole, and its reactions, which may lead lower, weren't searched for. In that functional it lies at -1.79 eV from the clean slab and the free adsorbate.", "series": ["Core levels after adsorption of HNMe2 on amorphous HfO₂, changing how the surface is ended"], "slab": "The slab was cut from a glass that the learned potential PET-MAD-S 1.6 quenched from the melt, and that r²SCAN+rVV10 relaxed to zero stress. Its lower part is held, and carries three split water molecules. That potential placed the water, and annealed the slab, and r²SCAN+rVV10 then chose among several forms. The top's F atoms took the places of the hydroxyls from four split water molecules. Here its cell has 55 O, 28 Hf, 8 F, 13 H, 2 C and N in all, on 1.19 nm², which makes 0.84 of the added species per nm². This is one patch of 1.2 nm² of one glass, whose sites differ from each other and from other patches'. The clean face is metastable, as a rearranged form of a slab of 97 atoms lies about 0.3 eV lower in r²SCAN+rVV10.", "definition": "A binding energy is the energy that takes one electron out of that atom's core shell, with the other electrons relaxed and the nuclei held, as in the main line of an X-ray photoelectron spectrum (XPS). It counts from the clean face's vacuum level, with the substrate's own lines held where they are on the clean face, as spectra are aligned in practice. A measured spectrum counts from the sample's Fermi level, and so lies several eV lower, so it's the distances between the lines here, the substrate's included, that compare with one. A shift is this line less the other, so that a positive one is a higher binding energy. Its initial-state part is the change in the depth of the shell's Kohn–Sham level without a hole, and its final-state part is the rest, which is negative where the hole is better screened. Satellites, multiplets and vibrations are left out.", "method": "Plane-wave PAW DFT in VASP 6.6.1, in r²SCAN, HSE06 and PBEsol, all on that one structure, with a cutoff of 450 eV, real-space projectors, Gaussian smearing of 0.05 eV, the Γ point, and the Coulomb kernel cut off across the vacuum. The PAW files are O, Hf_sv_GW, F, H, C and N_GW. Each energy is the difference of two self-consistent total energies, with and without the hole (ΔSCF). The hole is spherical and has no spin, and the rest of the core is frozen. The runs have no spin. The electron leaves the slab. Our own classical correction turns the thin slab, with a hole in every cell, into a thick solid with one hole. It treats the hole as a charge in a layered dielectric (after Komsa and Pasquarello, Phys. Rev. Lett. 110, 095505, 2013), whose permittivity is the slab's own answer to a field in r²SCAN. With a hole the bands' fillings are held, with few or no empty bands, so VASP's warnings of too few bands and of their order are expected. The energy is minimised until a step gains under 3 meV, or for at most 16 steps (twice, if those still gain over 30), in PBEsol from the ground state's orbitals, and then in each other functional from the last one's. That aims at the state which grows out of the ground state, though where the hole pulls an empty level down, electrons can drift into it. Charges are Bader's, from critic2, and count the hole's own. They're only a rough guide to a shift, since a hole makes its atom's basin swell, and the border between two atoms of one element moves easily. So a species' gain of Bader electrons overstates what the hole draws from the slab, most of all where its atom is bonded to the surface. A bond here is a distance within about 0.4 Å of the sum of two covalent radii.", "scale": "The calculation gives only differences, so each functional is made to match one measured line of each element, which no shift depends on: N 1s at 405.52 eV in NH3 gas (as given by Jana and Herbert, 2023); C 1s at 290.84 eV in CH4 gas (as given by Wang and Chong, 2025); Hf 4f7/2 at 14.2 eV from the Fermi level in hafnium (as given by the X-Ray Data Booklet), with HSE06 made to match r²SCAN on HfCl4 gas instead; F 1s at 694.31 eV in HF gas (as given by Beach, 1985); O 1s at 539.9 eV in H2O gas (as given by Ozaki et al., 2016). ", "known_errors": "Our lab check was on OH, water and small molecules on oxides, half of them on TiO₂. r²SCAN missed 14 measured shifts between two lines of one element in one sample by 0.30 eV on average, or 11% of their mean size (HSE06 by 0.31 eV and PBEsol by 0.29 eV), and by 1.1 at most, and had the right sign in 14 of the 14 of 0.2 eV or more. It missed 4 distances between lines of unlike elements by 0.34 eV on average, or 0.16% (HSE06 by 0.26 eV and PBEsol by 0.53 eV), and by 0.5 at most. That met our own marks. It had no case like this one, with such a species on this sort of substrate, so these values' errors may be larger. A transition metal's own line in a compound is less sure: r²SCAN missed 6 measured shifts of Ti, Cr, Fe and Co between gases by 0.45 eV on average, or 18% (HSE06 by 0.30 eV). The scale of Hf is set in a metallic crystal, and carries over to other materials less well. On such scales r²SCAN's binding energies of gases were off from measurements by -0.1 to +0.1 eV for Sn, -1.2 to -0.3 eV for Ti, -1.1 to -0.3 eV for Cr, +0.3 to +0.4 eV for Fe and +0.2 to +0.9 eV for Co (at most 0.3%), and no other element was tested. A distance between such a line and another element's has that error too, and shifts between like compounds should be surer. On the molecules by which we chose the PAW files, r²SCAN's shifts differed on average from those of all-electron PySCF, whose whole core relaxes, by 0.04 eV for N (1%; 8 molecules; 0.02 eV in the final-state part alone), 0.05 eV for C (1%; 10 molecules; 0.03 eV in the final-state part alone), 0.04 eV for Hf (2%; 3 molecules; 0.25 eV in the final-state part alone), 0.03 eV for F (3%; 8 molecules; 0.01 eV in the final-state part alone) and 0.03 eV for O (2%; 8 molecules; 0.05 eV in the final-state part alone). In tests on a few insulators and semiconductors, a line moved by 0.03 eV on average and 0.16 at most with the holes twice as far apart, at the same coverage (21 holes, in PBEsol); by 0.03 eV on average and 0.10 at most with a thicker slab (9 holes, in PBEsol); by 0.01 eV on average and 0.08 at most with a finer k-mesh (15 holes, in PBEsol); by 0.03 eV on average and 0.13 at most with a cutoff of 600 eV and exact projectors (9 holes, in r²SCAN). Between our thin slabs of one compound, the distance of the substrate's own lines from each other varies by up to about 0.4 eV (0.7 in SrTiO₃). No shift of a surface species from a free molecule was checked against measurements, and such a one also has the error of the face's vacuum level. The lines are for this coverage, and include the field of the species in the other cells. In three PBEsol tests outside metals, a quarter of the coverage moved a line by 0.14 to 0.37 eV, or 14 to 27% of the species' change to the vacuum level. A line also depends on its structure: bonds 0.02 Å shorter moved one molecule's Hf 4f by 0.22 eV.", "substrate": {"about": "Its own lines are of a hole on one atom near the clean slab's middle, which is only 7 Å under its outermost atoms, moved by their initial-state shifts to the mean of that element's atoms there.", "binding_energy_eV": {"Hf 4f7/2": {"r²SCAN": 21.88, "HSE06": 21.89, "PBEsol": 21.55}, "O 1s": {"r²SCAN": 535.63, "HSE06": 535.63, "PBEsol": 535.78}}, "standard_deviation_of_those_atoms'_levels_in_r²SCAN_eV": {"Hf": 0.26, "O": 0.31}, "electronic_permittivity_in_the_slab's_middle_in_r²SCAN": 4.3, "change_of_the_vacuum_level_from_the_clean_face's_in_r²SCAN_eV": -0.71}, "lines": [{"line": "N 1s", "atom": "N1", "which_is": "N in HNMe2, bonded to H and 2 C, and to Hf of the surface", "atoms_like_it_with_itself": 1, "bond_lengths_ang": {"H": [1.02], "C": [1.48, 1.48], "surface Hf": [2.36]}, "hydrogen_bonds": ["donated to F, 2.08 Å from the H"], "height_over_the_clean_face's_outermost_heavy_atom_ang": -0.4, "binding_energy_eV": {"r²SCAN": 405.78, "HSE06": 405.86, "PBEsol": 405.84}, "shifts": [{"from": "free HNMe2's N bonded to H and 2 C", "eV": {"r²SCAN": 0.92, "HSE06": 0.98, "PBEsol": 0.87}, "initial-state_part_in_r²SCAN_eV": 2.42, "final-state_part_in_r²SCAN_eV": -1.5}], "in_r²SCAN": {"bader_charge_without_and_with_the_hole_e": [-1.24, -1.22], "species'_gain_of_bader_electrons_with_the_hole": 0.15, "correction_for_the_hole's_images_already_included_eV": 2.89}}, {"line": "C 1s", "atom": "C2", "which_is": "C in HNMe2, bonded to 3 H and N", "atoms_like_it_with_itself": 2, "bond_lengths_ang": {"H": [1.09, 1.09, 1.09], "N": [1.48]}, "height_over_the_clean_face's_outermost_heavy_atom_ang": 0.6, "binding_energy_eV": {"r²SCAN": 291.52, "HSE06": 291.57, "PBEsol": 291.48}, "shifts": [{"from": "free HNMe2's C bonded to 3 H and N", "eV": {"r²SCAN": 0.12, "HSE06": 0.15, "PBEsol": 0.07}, "initial-state_part_in_r²SCAN_eV": 1.21, "final-state_part_in_r²SCAN_eV": -1.09}], "in_r²SCAN": {"bader_charge_without_and_with_the_hole_e": [0.29, -0.78], "species'_gain_of_bader_electrons_with_the_hole": 0.1, "range_of_the_like_atoms'_initial-state_shifts_from_this_one_eV": [0.0, 0.13], "correction_for_the_hole's_images_already_included_eV": 3.01}}, {"line": "Hf 4f7/2", "atom": "Hf3", "which_is": "surface Hf bonded to 3 O and 3 F, and to N of the species", "atoms_like_it_with_itself": 1, "bond_lengths_ang": {"O": [1.98, 2.02, 2.05], "F": [2.2, 2.22, 2.26], "species N": [2.36]}, "height_over_the_clean_face's_outermost_heavy_atom_ang": -2.7, "binding_energy_eV": {"r²SCAN": 22.45, "HSE06": 22.48, "PBEsol": 22.08}, "shifts": [{"from": "the substrate's own line", "eV": {"r²SCAN": 0.56, "HSE06": 0.59, "PBEsol": 0.53}, "initial-state_part_in_r²SCAN_eV": 0.41, "final-state_part_in_r²SCAN_eV": 0.15}], "in_r²SCAN": {"bader_charge_without_and_with_the_hole_e": [2.67, 2.82], "correction_for_the_hole's_images_already_included_eV": 2.47}}, {"line": "F 1s", "atom": "F4", "which_is": "surface F bonded to Hf", "atoms_like_it_with_itself": 1, "bond_lengths_ang": {"Hf": [1.96]}, "hydrogen_bonds": ["accepted from N, 2.08 Å from the H"], "height_over_the_clean_face's_outermost_heavy_atom_ang": -1.7, "binding_energy_eV": {"r²SCAN": 690.45, "HSE06": 690.41, "PBEsol": 690.43}, "in_r²SCAN": {"bader_charge_without_and_with_the_hole_e": [-0.75, 0.02], "correction_for_the_hole's_images_already_included_eV": 2.57}}], "agreement_of_the_functionals": {"shifts_whose_sign_they_agree_on": 2, "shifts_whose_sign_they_disagree_on": 0, "other_shifts_within_0.1_eV_of_zero_in_one_or_more": 1, "their_mean_span": "0.09 eV, or 16% of the shifts' mean size"}, "clean_face's_top_atoms'_binding_energies_in_r²SCAN_eV": ["F bonded to 2 Hf, 1.6 Å deep: 691.22", "Hf bonded to 5 O and F, 3.2 Å deep: 22.53", "F bonded to Hf, 0.0 Å deep: 690.53", "Hf bonded to 6 O and F, 3.5 Å deep: 22.35", "Hf bonded to 5 F and O, 1.8 Å deep: 23.44", "Hf bonded to 3 O and 4 F, 2.7 Å deep: 22.87", "Hf bonded to 4 O and 2 F, 3.4 Å deep: 22.77"], "structure": {"about": "In Å, with z along the outward normal. The atoms with lines are numbered, and the rest of the species and the slab's nearest atoms follow.", "cell_ang": [[11.045, 0.0, 0.0], [-0.301, 10.819, 0.0], [0.0, 0.0, 25.0]], "atoms": ["N1 0.00 0.00 0.00", "C2 -1.11 0.10 0.98", "Hf3 -0.61 0.29 -2.26", "F4 1.84 -1.61 -1.28", "C 1.16 0.79 0.47", "H -1.93 -0.54 0.66", "H -0.77 -0.21 1.97", "H -1.45 1.13 1.02", "H 0.31 -0.97 -0.03", "H 1.94 0.80 -0.29", "H 1.55 0.38 1.40", "H 0.83 1.82 0.65", "Hf 2.65 -1.22 -3.02", "O -1.45 1.39 -3.67", "O 1.24 0.44 -3.05", "O -0.76 -1.24 -3.62", "F -0.01 2.30 -1.61", "F -1.91 -1.38 -1.56", "F -2.38 1.35 -1.33", "F -0.94 3.90 0.38", "O 3.00 -3.53 -3.32", "F 1.57 4.28 -1.25", "O -3.67 -0.19 -3.17", "O 4.66 -1.69 -2.86", "Hf -3.31 1.94 -3.09", "Hf -2.68 -2.08 -3.44", "O 1.77 -1.77 -4.69", "Hf -0.59 4.22 -1.46"]}, "run_times": ["the ground state of a slab in VASP, in PBEsol and then r²SCAN and then HSE06, with its answer to a field (107 atoms): 2,709 s on 16 vCPUs (AMD EPYC).", "a core hole of a slab in VASP, in PBEsol and then r²SCAN and then HSE06, 4 runs (107 atoms): 1,324 to 1,819 s each on 16 vCPUs (AMD EPYC, Intel Xeon)."]}